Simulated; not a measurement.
{"formula": "Sr6Ga2Bi", "space_group": "Immm", "property": "Bader charges", "method": {"name": "r²SCAN, with Bader's analysis of the density", "program": "our DFT code", "known_error": "In our tests on over 100 crystals, our DFT code's and VASP's mean charges of an element differed by 0.01 e in the median, and by about 0.3 e at most, in perchlorates, where our DFT code's match a calculation with all the electrons."}, "notes": ["Sites are numbered by element in the order of the structure's list, and are given only where an element's atoms differ by 0.05 e or more.", "A Bader charge is not an oxidation state: in a salt it's usually smaller, and in an alloy it also counts how the atoms share the space.", "Our own script averages the atoms' charges, and gives any maximum of the density on a bond between two like atoms of a non-metal or metalloid to those atoms.", "Electrons between the atoms, as in an electride, count as an atom's unless the density has a maximum there.", "The values leave out spin–orbit coupling."], "caution": "The crystal's structure or ground state is in some doubt; see the notes after the results.", "values": {"mean_charges_e": {"Sr": 1.12, "Ga": -2.01, "Bi": -2.14}, "charges_of_unlike_sites_e": {"Sr1": 1.02, "Sr2": 1.14, "Sr3": 1.22, "Ga1": -2.13, "Ga2": -1.9, "Bi1": -2.24, "Bi2": -2.05}, "mean_basin_volumes_Å3": {"Sr": 27.7, "Ga": 48.1, "Bi": 70.2}, "electrons_outside_the_atoms_per_formula_unit": 0.57}, "structure": {"cell": {"a": 10.54, "b": 11.092, "c": 11.824}, "sites": [["Sr", "8l", 0, 0.2996, 0.2364], ["Sr", "8m", 0.1857, 0, 0.1665], ["Sr", "8n", 0.275, 0.3186, 0], ["Ga", "4g", 0, 0.1518, 0], ["Ga", "4i", 0, 0, 0.3925], ["Bi", "2b", 0, 0.5, 0.5], ["Bi", "2d", 0.5, 0, 0.5]], "relaxed_in": "r²SCAN", "starting_structure": "a calculated one from the Alexandria database"}, "ground_state": {"method": "r²SCAN", "program": "our DFT code", "energy_above_hull_meV_per_atom": 62, "magnetic_order": "ferromagnetic", "kind_of_order_is_decided_in_this_method": false}, "notes_on_the_results": {"notes": ["The density has maxima away from the nuclei, whose 0.57 electrons per formula unit belong to no atom.", "The basins leave out 4% of the cell, where the density is under 0.001 electrons per bohr³ or belongs to no atom.", "The remaining notes are on the crystal's structure and ground state.", "The magnetic order is undecided, since the lowest states are too close to rank with confidence. DFT often gives a metal weak moments that the real one lacks, so this one's may not be real."]}, "run_times": {"this_property": ["Our DFT code, r²SCAN single point with Bader charges (18 atoms, 5×5×5 k-mesh, spin-polarised): 2.4 min on 16 vCPUs (Intel Xeon)."]}}